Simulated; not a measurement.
{"formula": "NiNbO4", "space_group": "I4_1md", "property": "orbital make-up of the electronic states", "method": {"name": "r²SCAN+U (U = 2.4 eV on Ni), with Löwdin's projections of the states", "program": "our DFT code", "known_error": "In our tests on eleven compounds of Cr to Ni, VASP's U, which acts on other orbitals than our DFT code's, gave the d states 1 to 9 points more of the valence edge, in one made the lowest empty state another band's, and moved the d states' centre up by up to 0.4 eV and the anion's p down by up to 0.6 in the five where those were compared, while another choice of orbitals often changes a share by 10 to 60% of itself."}, "notes": ["Our DFT code projects the states on free atoms' orbitals, made orthogonal by Löwdin's method, and our own script averages over energy, so counts and shares are approximate.", "A shell's centre is the mean energy of the middle 80% of its filled states, over all its element's atoms, and its marks are the means around their 10% and 90% points. Its count includes its share of the bonds, so a formally empty shell has one too.", "What a shell has below the lowest energy that is counted, as in the 2s bands of N, O and F, is left out, so its count can be short.", "Energies are from the valence-band top, and states are counted down to −12 eV. A shell may have gaps between its marks, so its centre is a mean and needn't be a level. Weight in a distant band can pull a mark far out, and the centre too.", "The U lowers the filled states of the shell that it acts on and raises the empty ones, so these figures depend on its size.", "The shares of the highest filled and the lowest empty state are means over any states that are degenerate with them. Those within 0.3 eV can differ, since a flatter band nearby can outweigh that state.", "The rest of the states lies in shells that aren't named, such as most elements' outer s, or in no orbital, as between the atoms. Most metals' empty p shells aren't projected on, so their neighbours' counts and shares take in part of that weight.", "The remaining notes are on the crystal's structure and ground state.", "In our tests on oxides, the gap in r²SCAN with a U missed measured ones by 0.5 eV on average, and was about as often too wide as too narrow.", "r²SCAN+U can choose the wrong magnetic order, or give one to a crystal that really has none."], "caution": "The crystal's structure or ground state is in some doubt; see the notes after the results.", "structure": {"cell": {"a": 6.622, "c": 5.869}, "sites": [["Ni", "4a", 0, 0, 0], ["Nb", "4a", 0, 0, 0.4952], ["O", "8b", 0, 0.1899, 0.2461], ["O", "8b", 0, 0.1967, 0.7572]], "relaxed_in": "r²SCAN+U (U = 2.4 eV on Ni)", "starting_structure": "a calculated one from the Alexandria database"}, "values": {"filled_shells": {"Ni 3d": {"electrons_per_atom": 8.0, "centre_eV": -3.37, "lower_mark_eV": -5.5, "upper_mark_eV": -1.0}, "Nb 4d": {"electrons_per_atom": 2.4, "centre_eV": -4.1, "lower_mark_eV": -6.0, "upper_mark_eV": -1.6}, "O 2p": {"electrons_per_atom": 4.9, "centre_eV": -2.88, "lower_mark_eV": -5.5, "upper_mark_eV": -0.7}}, "shares_within_0.3_eV_of_the_valence_band_top_percent": {"O 2p": 80, "Ni 3d": 16, "Nb 4d": 2, "the rest": 3}, "shares_within_0.3_eV_of_the_conduction_band_bottom_percent": {"O 2p": 61, "Ni 3d": 32, "Nb 4d": 3, "the rest": 4}, "shares_of_the_highest_filled_state_percent": {"O 2p": 96, "Ni 3d": 2, "Nb 4d": 1}, "shares_of_the_lowest_empty_state_percent": {"O 2p": 62, "Ni 3d": 33, "Nb 4d": 1, "the rest": 4}, "other_spins_edge_below_the_valence_band_top_eV": 0.03, "other_spins_edge_above_the_conduction_band_bottom_eV": 1.59, "top_and_bottom_have_opposite_spins": false}, "ground_state": {"method": "r²SCAN+U", "program": "our DFT code", "energy_above_hull_meV_per_atom": 110, "magnetic_order": "ferromagnetic"}, "notes_on_the_results": {"notes": ["The remaining notes are on the crystal's structure and ground state.", "Another structure of this formula, one built by analogy with a form of FeNbO₄, in space group C2/m, lies 5 meV per atom below the crystal.", "The electrons with a U may settle in several states, and this is the lowest that a search found in this cell."]}, "run_times": {"this_property": ["Our DFT code, r²SCAN+U single point with density of states (12 atoms, 7×7×7 k-mesh, 13×13×13 k-mesh for the density of states, spin-polarised): 63 s on 16 vCPUs (AMD EPYC)."]}}